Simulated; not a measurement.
{"formula": "ZrFe4Zn8", "space_group": "I4/mmm", "property": "orbital make-up of the electronic states", "method": {"name": "r²SCAN, with Löwdin's projections of the states", "program": "our DFT code", "known_error": "In our tests on 61 crystals, our DFT code and VASP agreed within 0.05 eV on a centre and 1 point on a share nine times in ten, but another choice of orbitals often changes a share by 10 to 60% of itself, and typically moves a centre by 0.1 eV, or by 0.3 for an early metal's d and 0.7 for a metal's p."}, "notes": ["Our DFT code projects the states on free atoms' orbitals, made orthogonal by Löwdin's method, and our own script averages over energy, so counts and shares are approximate.", "A shell's centre is the mean energy of the middle 80% of its filled states, over all its element's atoms, and its marks are the means around their 10% and 90% points. Its count includes its share of the bonds, so a formally empty shell has one too.", "In our tests against measurement (in arXiv:1505.05245 and arXiv:2007.11150), r²SCAN put the d states of Zn and Cd 1.6 to 3.2 eV too high.", "Energies are from the Fermi level, and states are counted down to −12 eV, or −17 for Zr 4d and Zn 3d. A shell may have gaps between its marks, so its centre is a mean and needn't be a level. Weight in a distant band can pull a mark far out, and the centre too.", "Densities of states are of both spins, and are converged to about 5%, except beside narrow peaks and in dips. Those at the Fermi level are averaged over about 0.1 eV, so beside a steep edge they take in its tail.", "The rest of the states lies in shells that aren't named, such as most elements' outer s, or in no orbital, as between the atoms. Most metals' empty p shells aren't projected on, so their neighbours' counts and shares take in part of that weight.", "The remaining notes are on the crystal's structure and ground state.", "r²SCAN puts the magnetic metals Cr, Fe and Co too low in energy beside many of their compounds, so one that has been made can seem unstable, most of all where that element is among its competing phases.", "r²SCAN can give a metal moments that are too large, or that the real one lacks, and can choose the wrong order."], "structure": {"cell": {"a": 8.56, "c": 5.004}, "sites": [["Zr", "2a", 0, 0, 0], ["Fe", "8f", 0.25, 0.25, 0.25], ["Zn", "8i", 0.3404, 0, 0], ["Zn", "8j", 0.2815, 0.5, 0]], "relaxed_in": "r²SCAN", "starting_structure": "a calculated one from the Alexandria database"}, "values": {"filled_shells": {"Zr 4d": {"electrons_per_atom": 3.5, "centre_eV": -1.98, "lower_mark_eV": -5.8, "upper_mark_eV": -0.3}, "Fe 3d": {"electrons_per_atom": 6.9, "centre_eV": -2.61, "lower_mark_eV": -4.5, "upper_mark_eV": -0.7}, "Zn 3d": {"electrons_per_atom": 10.0, "centre_eV": -7.47, "lower_mark_eV": -8.0, "upper_mark_eV": -6.9}}, "states_at_the_fermi_level_per_eV_per_atom": 0.61, "mean_states_per_eV_per_atom_in_ranges_from_the_fermi_level": {"−1.5 to 0 eV": 0.64, "−0.3 to 0 eV": 0.59, "0 to 0.3 eV": 0.54, "0 to 1.5 eV": 0.54}, "shares_at_the_fermi_level_percent": {"Fe 3d": 53, "Zr 4d": 13, "Zn 3d": 2, "the rest": 32}, "states_at_the_fermi_level_per_eV_per_atom_of_its_element": {"Zr 4d": 1.05, "Fe 3d": 1.05, "Zn 3d": 0.017}}, "ground_state": {"method": "r²SCAN", "program": "our DFT code", "energy_above_hull_meV_per_atom": 97, "magnetic_order": "antiferromagnetic"}, "notes_on_the_results": {"notes": ["Within 1.5 eV of the Fermi level the density of states, per eV and atom and averaged over about 0.1 eV, is highest (0.90) at −0.95 eV. Within 1.5 eV of the Fermi level it is lowest (0.38) at +1.35 eV."]}, "run_times": {"this_property": ["Our DFT code, r²SCAN single point with density of states (13 atoms, 8×8×8 k-mesh, 15×15×15 k-mesh for the density of states, spin-polarised): 3.8 min on 16 vCPUs (Intel Xeon)."]}}